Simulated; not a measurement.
{"formula": "InGa3N4", "space_group": "P-43m", "property": "shifts of the vibrations at Γ with pressure", "method": {"name": "harmonic modes at Γ, from force constants by perturbation theory in r²SCAN, in cells with 2% less and more volume, with the shape and atoms relaxed", "program": "The DFT code, with our own scripts for the modes and their slopes", "known_error": "In our tests on 14 insulators without moments, half of 62 measured slopes, all under 10 cm⁻¹ per GPa, were met within 0.4, and nine in ten within 1.1."}, "notes": ["A Grüneisen parameter is −d ln ν/d ln V, and a slope is that times the frequency over the bulk modulus, both at zero pressure and 0 K.", "In our tests, two codes' Grüneisen parameters differed by up to 0.15 for lines above 170 cm⁻¹, and mostly by up to 0.4 for those from 90 to 150, and none under 90 was compared. For a line near 90 cm⁻¹ that pressure softens fast, they were −5.9 and −4.4.", "Polar modes are taken at their transverse frequencies.", "The remaining notes are on the crystal's structure and ground state.", "The gap in r²SCAN is typically 20 to 30% too narrow, by our tests."], "values": {"highest_mode_slope_cm-1_per_GPa": 4.4, "highest_mode_gruneisen_parameter": 1.17, "least_gruneisen_parameter_of_modes_from_50_cm-1": 0.0, "modes": [{"frequency_cm-1": 153, "symmetry": "T2", "allowed_in": "Raman and infrared", "gruneisen_parameter": 0.0, "slope_cm-1_per_GPa": 0.0, "kinetic_energy_and_motion": "In 52%, Ga 41%"}, {"frequency_cm-1": 191, "symmetry": "T1", "allowed_in": "neither Raman nor infrared", "gruneisen_parameter": 0.27, "slope_cm-1_per_GPa": 0.3, "kinetic_energy_and_motion": "Ga 95%"}, {"frequency_cm-1": 317, "symmetry": "T2", "allowed_in": "Raman and infrared", "gruneisen_parameter": 1.07, "slope_cm-1_per_GPa": 1.9, "kinetic_energy_and_motion": "Ga 87%"}, {"frequency_cm-1": 516, "symmetry": "T2", "allowed_in": "Raman and infrared", "gruneisen_parameter": 1.59, "slope_cm-1_per_GPa": 4.6, "kinetic_energy_and_motion": "N 84%; stretches Ga–N"}, {"frequency_cm-1": 564, "symmetry": "T1", "allowed_in": "neither Raman nor infrared", "gruneisen_parameter": 1.65, "slope_cm-1_per_GPa": 5.2, "kinetic_energy_and_motion": "N 95%; stretches Ga–N"}, {"frequency_cm-1": 597, "symmetry": "T2", "allowed_in": "Raman and infrared", "gruneisen_parameter": 1.36, "slope_cm-1_per_GPa": 4.5, "kinetic_energy_and_motion": "N 94%"}, {"frequency_cm-1": 646, "symmetry": "E", "allowed_in": "Raman", "gruneisen_parameter": 1.38, "slope_cm-1_per_GPa": 5.0, "kinetic_energy_and_motion": "N 100%; stretches Ga–N"}, {"frequency_cm-1": 671, "symmetry": "A1", "allowed_in": "Raman", "gruneisen_parameter": 1.17, "slope_cm-1_per_GPa": 4.4, "kinetic_energy_and_motion": "N 100%"}], "bulk_modulus_GPa": 179}, "structure": {"cell": {"a": 4.623}, "sites": [["In", "1a", 0, 0, 0], ["Ga", "3c", 0, 0.5, 0.5], ["N", "4e", 0.2645, 0.2645, 0.2645]], "relaxed_in": "r²SCAN", "starting_structure": "a calculated one from the Alexandria database"}, "ground_state": {"method": "r²SCAN", "program": "dft", "energy_above_hull_meV_per_atom": 55, "magnetic_order": "none"}, "notes_on_the_results": {"notes": ["A separate calculation of its harmonic spectrum, by frozen waves, found no imaginary mode at its own wavevectors."]}, "run_times": {"this_property": ["r²SCAN relaxation in a fixed cell, 3 runs (8 atoms, 500 k-points): from 8 s (2 steps) to 12 s (3 steps) on 4 vCPUs (AMD EPYC), summing to 29 s.", "r²SCAN DFPT Γ-point phonons with their ground state, 3 runs (8 atoms, 256 k-points): 10 to 14 s each on 16 vCPUs (AMD EPYC), summing to 35 s.", "Together these used 11 vCPU-minutes."]}}